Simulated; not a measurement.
{"formula": "FeAu2CrS4", "space_group": "P-3m1", "property": "Mössbauer parameters", "of": {"nucleus": "197Au"}, "method": {"name": "r²SCAN", "program": "dft", "known_error": "Those of linear gold(I) were 11 to 38% too small, and those of square-planar gold(III) up to 1.9 mm/s off, most of all where the measured one is near zero. These runs use the DFT code's usual PAW data, as the ground state did."}, "notes": ["The hyperfine field rests on the calculated magnetic order, leaves out its orbital and dipolar parts, which can be as large, and isn't given as a value. It has hardly been tested at this nucleus, and may be several times off.", "Spin–orbit coupling is left out, which can move the gradients at and beside Au. In our tests it moved some heavy elements' by next to nothing, and Bi's in Bi₂Se₃ by over half.", "The gradients are those of the magnetic state, whose order, uneven filling of the orbitals or slight distortion can give a site a gradient or an asymmetry that the structure's symmetry forbids.", "The remaining notes are on the crystal's structure and ground state.", "r²SCAN's large moments can open a gap in a chalcogenide or pnictide of Fe, Co or Ni that is really a metal, as FeSe is, though a real gap may also be over twice as wide.", "r²SCAN can choose the wrong magnetic order, or give one to a crystal that really has none."], "caution": "The crystal's structure or ground state is in some doubt; see the notes after the results.", "values": {"sites": {"Au": {"isomer_shift_mm_per_s": null, "quadrupole_splitting_mm_per_s": -4.83, "Vzz_1e21_V_per_m2": -45.5, "asymmetry": 0.01, "Vzz_axis": "along c (towards a neighbouring S)", "contact_hyperfine_field_T": null}}}, "structure": {"cell": {"a": 3.422, "c": 14.234}, "sites": [["Fe", "1a", 0, 0, 0], ["Au", "2d", "1/3", "2/3", 0.245], ["Cr", "1b", 0, 0, 0.5], ["S", "2d", "1/3", "2/3", 0.0835], ["S", "2d", "1/3", "2/3", 0.4075]], "relaxed_in": "r²SCAN", "starting_structure": "a calculated one from the Open Quantum Materials Database"}, "ground_state": {"method": "r²SCAN", "program": "dft", "energy_above_hull_meV_per_atom": 35, "magnetic_order": "antiferromagnetic"}, "notes_on_the_results": {"notes": ["The parameters are for atoms at rest. Velocities are for the γ ray of 77.3 keV. The splitting has the sign of eQVzz, for the ground level's tabulated quadrupole moment Q of +547 mb (Stone, IAEA, INDC(NDS)-0833, 2021).", "At Au the isomer shift comes out as +1.83 mm/s.", "At Au the calculation gives a contact hyperfine field of size 14.4 T.", "By Löwdin's projections in the DFT code, Au's d orbitals hold 9.67 electrons, and dxy + dx²−y² − (dxz + dyz)/2 − dz² is +0.25, with z along the axis of Vzz. These counts move charge from anions to cations, so they compare only between sites with like neighbours, and to about 0.03 electron. A positive imbalance makes Vzz more positive, but uneven p orbitals, which aren't counted, often outweigh it.", "The isomer shift is against a source in Pt, from the density at the nucleus by a straight line that is fitted to the measured shifts of 12 sites. It misses those by nearly a fifth of their range, so the shift isn't given as a value.", "The remaining notes are on the crystal's structure and ground state.", "In its magnetic order, a distortion strains the crystal by up to 0.3% and shifts atoms by up to 0.02 Å, which is averaged out in the structure that is given."]}, "run_times": {"this_property": ["r²SCAN single point with electric field gradients (16 atoms, 140 k-points, spin-polarised): 95 s on 4 vCPUs (Intel Xeon).", "r²SCAN single point (16 atoms, 140 k-points, spin-polarised): 81 s on 16 vCPUs (Intel Xeon).", "Together these used 28 vCPU-minutes."]}}